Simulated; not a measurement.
{"title": "On chlorinated monoclinic HfO₂(-111), with 9.2 Cl per nm², one Hf atom takes 3 NH₂ in exchange for the surface's halide", "sort": "ligand exchange", "process": "A model of a step in thermal atomic layer etching. Materials and reagents are varied systematically, so this pair needn't be a known or workable etch.", "surface": "chlorinated monoclinic HfO₂(-111), with 9.2 Cl per nm². The reacting atom is one of the top Hf atoms, chosen for its bonds to Cl. As prepared it has 4 O and 3 Cl as neighbours, of which no Cl is terminal. But the starting surface here is a rebuilt form that a search found, 0.76 eV below the prepared one in r²SCAN+rVV10, in which the Hf atom has already come out onto the surface, 3.2 Å from its site, and has 5 Cl and 1 O as neighbours. Some O and Cl have also changed sites.", "notation": "Each energy is that of its equation's right side less the left, so it's negative where energy is released. What isn't in square brackets is a gas.", "series": [{"series": "On chlorinated monoclinic HfO₂(-111), with 9.2 Cl per nm², one Hf atom takes 3 of an anionic ligand in exchange for the surface's halide", "what_changes": "the ligand", "here": "NH₂"}, {"series": "On chlorinated monoclinic HfO₂(-111), with 9.2 Cl per nm², one Hf atom takes one NH₂ after another", "what_changes": "their number", "here": 3}], "method": {"slab": "The slab was cut from the bulk crystal, with 3 trilayers, of which the lowest is held. Some of the top layer's O were each exchanged for two Cl, at places that were sought with the learned potential PET-MAD and ranked in r²SCAN+rVV10. Its back has the same ending, which is held too. For this record DFT relaxed all but the 42 held atoms of the slab's 120 (Hf₃₆O₆₀Cl₂₄), in a periodic cell of 11.87 by 12.09 Å at 114° (1.31 nm²) that is 30 Å high.", "dft": "Plane-wave PAW DFT in our DFT code, with a cutoff of 570 eV (around which the plane waves fade out), the Γ point alone, Gaussian smearing of 0.02 eV and a dipole correction. Each gas is one molecule in a box, at the same cutoff. Structures were converged on r²SCAN+rVV10's own forces, to 0.03 eV/Å unless a doubt says otherwise, by our optimiser, in which a learned potential only chooses the next point. Each energy is then a single point with a search for lower electronic states, magnetic ones included. The values in HSE06-D3(BJ), rev-vdW-DF2, RPBE and ωB97M-V are such single points on r²SCAN+rVV10's structures, and not those methods' own minima or saddles. RPBE has no dispersion term, so can put a state that dispersion binds, as it does a large adsorbed molecule, far too high.", "search": "Each changed surface was searched with the potential PET-MAD-S 1.6, learned from r²SCAN without spin, with D3(BJ) added, in 288 to 528 relaxations from random starts, short hot dynamics, ligands placed anew and hops of anions. Only forms in which every ligand is whole and bonded to the reacting atom, and no other metal atom has moved by over 1.6 Å, were counted. Those counts include a deeper search, from new starts and with more moves of anions, for the starting surface, the surface with 2 NH₂ on its Hf atom and 2 Cl fewer, the surface with 3 NH₂ on its Hf atom and 3 Cl fewer and the surface without its Hf atom and 4 Cl. The prepared surface stays the start unless DFT puts another form over 0.1 eV lower. The vacancy was also searched without the limit on moves, which gained 0.1 eV at most. More starts were then made from these states' forms and their relatives' (with other ligands, or more or fewer, on this slab or a like one), and most were first relaxed and ranked with a second learned potential. Such a start led DFT to the given form of [the starting surface]. This record's counts and times leave out that ranking, and the starts that weren't kept. Molecules' shapes and spins were searched with the learned potential OrbMol-v2. DFT relaxed the lowest one or few of each, and its own lowest is given. A lower form may exist."}, "known_errors": ["This sort missed our check against the temperatures at which chlorosilanes and TiCl₄ begin to etch fluoride powders, which tests only an order. Over 17 cases, the energy of an atom's whole removal from one flat face in r²SCAN+rVV10 put 28 of 38 like pairs (74%) in the measured order, where the mark was 75% and chance gives 50%. Those cases rest on seven slabs, and no other ligand or sort of surface was tested.", "A search with twice the effort and another seed led DFT to a form of one of the changed surfaces over 0.1 eV lower in 11 of 46 repeated cases (by up to 1.33 eV). Those repeats were made without any deeper search. On halides, slabs with 1.5 to 2.1 times the atoms changed 12 cases' energies by 0.076 eV on average (2.1% of their mean size), and by at most 0.22. VASP, on the same structures and where it found the same total moments, changed 26 cases' energies by 0.035 eV on average (1.3% of their mean size), and by at most 0.18. A finer k-mesh changed 24 cases' energies by 0.007 eV on average (0.2% of their mean size), and by at most 0.08.", "With two or more ligands on the atom, one search alone can miss a far lower form. ", "Molecules and crystals passed our check of the changes between like cases, against measured or tabulated enthalpies, which include the vibrations that these energies lack. r²SCAN+rVV10's mean errors, with their shares of the enthalpies' mean size, were 0.17 eV (5%) for 19 sublimations of halides, 0.10 eV (9%) for 13 gaseous dimers and adducts, 0.31 eV (33%) for 9 gas reactions that each exchange two to four F for Cl (half of it from InF₃ alone) and 0.33 eV (35%) for 4 reactions that form gaseous acetylacetonates. In the first two groups its values mostly lie above the enthalpies. On r²SCAN+rVV10's structures the four shares were 4, 8, 50 and 52% in HSE06-D3(BJ); 11, 10, 39 and 46% in rev-vdW-DF2; 43, 42, 41 and 53% in RPBE; 4, 5, 35 and 24% in ωB97M-V.", "Energies are electronic ones, extrapolated to no smearing, with no zero-point, thermal or entropy terms and no spin–orbit coupling. They hold for this slab and coverage, and the slab's size wasn't varied for this case.", "These are differences between minima. No barrier was calculated, nor any decomposition of the ligands, and each gas is the one written molecule, though some would condense or form larger ones."], "doubts": ["Its Cl are crowded, as close as about 3 Å, so taking one off also releases strain."], "values": [{"quantity": "energy to take up the last ligand from its acid", "definition": "[the surface with 2 NH₂ on its Hf atom and 2 Cl fewer] + NH₃ → [the surface with 3 NH₂ on its Hf atom and 3 Cl fewer] + HCl", "eV": {"r²SCAN+rVV10": 0.3, "HSE06-D3(BJ)": 0.37, "rev-vdW-DF2": 0.36, "RPBE": 0.61, "ωB97M-V": 0.27}, "agreement": "The 4 methods with dispersion agree on the sign, and span 0.10 eV, or 33% of r²SCAN+rVV10's value. RPBE, without dispersion, has the same sign as r²SCAN+rVV10."}, {"quantity": "energy for the atom to leave with its ligands", "definition": "[the surface with 3 NH₂ on its Hf atom and 3 Cl fewer] → [the surface without its Hf atom and 4 Cl] + HfCl(NH₂)₃", "eV": {"r²SCAN+rVV10": 3.94, "HSE06-D3(BJ)": 4.08, "rev-vdW-DF2": 3.34, "RPBE": 1.39, "ωB97M-V": 4.03}, "agreement": "The 4 methods with dispersion agree on the sign, and span 0.74 eV, or 19% of r²SCAN+rVV10's value. RPBE, without dispersion, has the same sign as r²SCAN+rVV10."}, {"quantity": "energy for the atom to leave as its plain halide", "definition": "[the starting surface] → [the surface without its Hf atom and 4 Cl] + HfCl₄", "eV": {"r²SCAN+rVV10": 2.27, "HSE06-D3(BJ)": 2.53, "rev-vdW-DF2": 1.85, "RPBE": 0.02, "ωB97M-V": 2.51}, "agreement": "The 4 methods with dispersion agree on the sign, and span 0.68 eV, or 30% of r²SCAN+rVV10's value."}, {"quantity": "energy of the whole removal from this site", "definition": "[the starting surface] + 3 NH₃ → [the surface without its Hf atom and 4 Cl] + HfCl(NH₂)₃ + 3 HCl", "eV": {"r²SCAN+rVV10": 5.27, "HSE06-D3(BJ)": 5.49, "rev-vdW-DF2": 4.67, "RPBE": 2.91, "ωB97M-V": 5.36}, "agreement": "The 4 methods with dispersion agree on the sign, and span 0.82 eV, or 16% of r²SCAN+rVV10's value. RPBE, without dispersion, has the same sign as r²SCAN+rVV10."}], "notes": ["With 2 NH₂, 1 of the surface's own O has changed site. That state's energy includes this, on which the methods can differ much.", "With 2 NH₂, the Hf atom has moved 4.6 Å from its place in the rebuilt surface.", "With 3 NH₂, 1 of the surface's own O has changed site. That state's energy includes this, on which the methods can differ much.", "With 3 NH₂, the Hf atom has moved 4.9 Å from its place in the rebuilt surface.", "Around the vacancy, 1 of the surface's own O has changed site. That state's energy includes this, on which the methods can differ much."], "states": {"about": "All of these are r²SCAN+rVV10's, unless a key names another method. An atom's number is its place in the cell, and a bonded neighbour is any atom within about 1.3 times the sum of the covalent radii. A slab's gap and edges are those of the whole thin slab at its k-points, surface states and underside included, so they aren't the material's own. Where a molecule has no bound empty level, its LUMO is a state of its box. The dipole is the whole cell's, and is positive where its positive end is on top. Numbers differ from state to state. Positions are those of the reacting atom, its ligands and their bonded neighbours, or of the atoms around a vacancy, with the vacuum along +z.", "each": [{"state": "the starting surface", "formula": "Hf₃₆O₆₀Cl₂₄", "other_starts_relaxed_by_dft_lie_higher_by_eV": [0.72, 0.72, 0.75, 0.76], "bonded_neighbours_Å": {"Hf107": "O104 2.06, Cl109 2.29, Cl110 2.34, Cl120 2.50, Cl114 2.52, Cl116 2.86"}, "bonds_that_tie_it_to_the_surface_Å": {"Hf107": [2.06, 2.5, 2.52, 2.86]}, "bader_charges_e": {"Hf107": 2.5}, "gap_eV": {"r²SCAN+rVV10": 3.55, "HSE06-D3(BJ)": 4.51}, "band_edges_from_the_vacuum_eV": {"r²SCAN+rVV10": {"highest_filled": -7.9, "lowest_empty": -4.36}, "HSE06-D3(BJ)": {"highest_filled": -8.5, "lowest_empty": -4.0}}, "dipole_e_Å": -0.1, "positions_Å": "O104 6.71 9.08 15.71; Hf107 6.29 8.54 17.65; Cl109 7.94 8.76 19.23; Cl110 4.61 7.65 19.00; Cl114 7.03 6.25 16.92; Cl116 3.93 8.69 16.04; Cl120 5.54 10.93 17.63"}, {"state": "the surface with 2 NH₂ on its Hf atom and 2 Cl fewer", "formula": "Hf₃₆N₂H₄O₆₀Cl₂₂", "other_starts_relaxed_by_dft_lie_higher_by_eV": [0.04, 0.07, 0.13, 0.19, 0.27], "bonded_neighbours_Å": {"Hf107": "N119 2.14, N122 2.15, O105 2.31, Cl112 2.33, Cl110 2.39, Cl114 2.62"}, "bonds_that_tie_it_to_the_surface_Å": {"Hf107": [2.31, 2.62]}, "ligands'_bonds_to_metal_atoms_Å": ["NH₂: N119–Hf107 2.14, N119–Hf108 2.25", "NH₂: N122–Hf102 2.26, N122–Hf107 2.15"], "rise_from_its_starting_place_Å": 0.31, "bader_charges_e": {"Hf107": 2.52, "N119": -1.41, "N122": -1.41, "sum over the ligands": -1.17}, "gap_eV": {"r²SCAN+rVV10": 3.62, "HSE06-D3(BJ)": 4.6}, "dipole_e_Å": 0.15}, {"state": "the surface with 3 NH₂ on its Hf atom and 3 Cl fewer", "formula": "Hf₃₆N₃H₆O₆₀Cl₂₁", "other_starts_relaxed_by_dft_lie_higher_by_eV": [0.19, 0.24, 0.27], "bonded_neighbours_Å": {"Hf107": "N124 2.18, N121 2.18, N118 2.22, O80 2.31, Cl109 2.33, Cl114 2.47"}, "bonds_that_tie_it_to_the_surface_Å": {"Hf107": [2.31, 2.47]}, "ligands'_bonds_to_metal_atoms_Å": ["NH₂: N118–Hf107 2.22, N118–Hf108 2.31", "NH₂: N121–Hf96 2.23, N121–Hf107 2.18", "NH₂: N124–Hf89 2.26, N124–Hf107 2.18"], "rise_from_its_starting_place_Å": -0.16, "bader_charges_e": {"Hf107": 2.54, "N118": -1.36, "N121": -1.38, "N124": -1.39, "sum over the ligands": -1.75}, "gap_eV": {"r²SCAN+rVV10": 3.62, "HSE06-D3(BJ)": 4.6}, "band_edges_from_the_vacuum_eV": {"r²SCAN+rVV10": {"highest_filled": -7.31, "lowest_empty": -3.69}, "HSE06-D3(BJ)": {"highest_filled": -7.93, "lowest_empty": -3.33}}, "dipole_e_Å": 0.39, "positions_Å": "O80 6.59 3.75 15.26; Hf89 7.83 5.35 14.54; Hf96 7.64 1.88 14.67; Hf107 7.22 3.73 17.49; Hf108 10.55 3.51 15.19; Cl109 7.40 4.11 19.78; Cl114 4.92 2.85 17.69; N118 9.42 3.62 17.20; H119 9.78 2.90 17.83; H120 9.78 4.51 17.58; N121 7.57 1.66 16.89; H122 8.44 1.24 17.21; H123 6.82 1.06 17.19; N124 7.37 5.76 16.71; H125 6.48 6.24 16.84; H126 8.07 6.34 17.18"}, {"state": "NH₃", "formula": "NH₃", "bonded_neighbours_Å": {"H1": "N2 1.01"}, "bader_charges_e": {"H1": 0.35, "N2": -1.05}}, {"state": "HCl", "formula": "HCl", "bonded_neighbours_Å": {"H1": "Cl2 1.28"}, "bader_charges_e": {"H1": 0.29, "Cl2": -0.29}}, {"state": "the surface without its Hf atom and 4 Cl", "formula": "Hf₃₅O₆₀Cl₂₀", "other_starts_relaxed_by_dft_lie_higher_by_eV": [0.0, 0.34, 0.34, 0.5], "bonded_neighbours_Å": {"Cl115": "Hf94 2.48, Hf101 2.60", "O104": "Hf88 1.93, Hf101 1.98", "Hf101": "O104 1.98, O98 1.98, O77 2.00, O93 2.15, O87 2.29, Cl115 2.60", "Hf94": "O99 2.06, O85 2.11, O82 2.12, O93 2.16, O73 2.22, Cl115 2.48, Cl111 2.68", "Cl108": "Hf59 2.53, Hf89 2.55", "Cl109": "Hf95 2.54, Hf100 2.62", "Hf89": "O105 2.04, O80 2.05, O85 2.20, O83 2.25, O71 2.34, Cl114 2.38, Cl108 2.55", "Hf88": "O104 1.93, O84 2.08, O92 2.14, O79 2.20, O72 2.24, O87 2.26, Cl113 2.69"}, "gap_eV": {"r²SCAN+rVV10": 3.48, "HSE06-D3(BJ)": 4.45}, "dipole_e_Å": 0.34, "positions_Å": "Hf88 2.24 9.04 14.48; Hf89 7.80 5.41 14.71; Hf94 8.46 9.37 14.71; Hf101 5.12 10.62 14.81; O104 3.85 9.27 15.52; Cl108 5.81 6.82 13.96; Cl109 3.71 5.14 16.27; Cl115 6.57 9.03 16.29"}, {"state": "HfCl(NH₂)₃", "formula": "HfN₃H₆Cl", "bonded_neighbours_Å": {"Hf1": "N9 2.01, N6 2.01, N3 2.01, Cl2 2.37"}, "bader_charges_e": {"Hf1": 2.47, "Cl2": -0.7, "N3": -1.34, "N6": -1.34, "N9": -1.34}, "homo_lumo_gap_eV": {"r²SCAN+rVV10": 5.61, "HSE06-D3(BJ)": 6.17}, "positions_Å": "Hf1 8.29 8.25 8.38; Cl2 7.16 9.78 9.78; N3 9.04 9.13 6.74; H4 8.54 9.79 6.15; H5 9.99 9.07 6.40; N6 7.08 6.77 7.73; H7 6.44 6.25 8.32; H8 6.96 6.48 6.78; N9 9.83 7.36 9.31; H10 10.02 6.37 9.37; H11 10.52 7.85 9.89"}, {"state": "HfCl₄", "formula": "HfCl₄", "bonded_neighbours_Å": {"Hf1": "Cl5 2.30, Cl4 2.30, Cl2 2.30, Cl3 2.30"}, "bader_charges_e": {"Hf1": 2.39, "Cl5": -0.6}}]}, "run_times": ["r²SCAN+rVV10 relaxation in our DFT code, with the learned potential PET-MAD choosing the steps, 27 runs (115 to 126 atoms): 49 to 180 s each on 16 vCPUs (AMD EPYC, AMD EPYC 9755, Intel Xeon).", "r²SCAN+rVV10 single point in our DFT code, with a search for lower electronic states, 27 runs (115 to 126 atoms): 109 to 600 s each on 16 vCPUs (AMD EPYC, AMD EPYC 9755, Intel Xeon, Intel Xeon 6975P-C).", "search for low forms with the learned potential PET-MAD and D3(BJ), 8 runs (115 to 126 atoms): 1,010 to 6,003 s each on 16 vCPUs (AMD EPYC, Intel Xeon).", "search for low forms with the learned potential PET-MAD and D3(BJ), 3 runs (115 to 120 atoms): 1,703 to 2,134 s each on 32 vCPUs (AMD EPYC, Intel Xeon).", "rev-vdW-DF2 single point in our DFT code, with a search for lower electronic states, 5 runs (115 to 126 atoms): 59 to 175 s each on 16 vCPUs (AMD EPYC, AMD EPYC 9755, Intel Xeon).", "RPBE single point in our DFT code, with a search for lower electronic states, 5 runs (115 to 126 atoms): 42 to 152 s each on 16 vCPUs (AMD EPYC, AMD EPYC 9755, Intel Xeon, Intel Xeon 6975P-C).", "HSE06-D3(BJ) single point in our DFT code, with a search for lower electronic states, 3 runs (120 to 126 atoms): 22 to 25 s each on one H100.", "ωB97M-V single point in our DFT code, with a search for lower electronic states, 3 runs (120 to 126 atoms): 77 to 102 s each on one H100.", "search for a molecule's low forms with the learned potential OrbMol-v2, 4 runs (2 to 11 atoms): 9 to 19 s each on 8 vCPUs (AMD EPYC, Intel Xeon).", "r²SCAN+rVV10 relaxation of a molecule in our DFT code, with the learned potential OrbMol-v2 choosing the steps, 4 runs (2 to 11 atoms): 13 to 63 s each on 16 vCPUs (AMD EPYC, Intel Xeon).", "r²SCAN+rVV10 single point of a molecule in our DFT code, with a search for lower electronic states, 4 runs (2 to 11 atoms): 37 to 104 s each on 8 vCPUs (AMD EPYC, Intel Xeon).", "rev-vdW-DF2 single point of a molecule in our DFT code, with a search for lower electronic states, 4 runs (2 to 11 atoms): 21 to 81 s each on 8 vCPUs (AMD EPYC, Intel Xeon).", "RPBE single point of a molecule in our DFT code, with a search for lower electronic states, 4 runs (2 to 11 atoms): 9 to 57 s each on 8 vCPUs (AMD EPYC, Intel Xeon).", "HSE06-D3(BJ) single point of a molecule in our DFT code, with a search for lower electronic states, 2 runs (2 to 4 atoms): 17 to 54 s each on 8 vCPUs (AMD EPYC, Intel Xeon).", "ωB97M-V single point of a molecule in our DFT code, with a search for lower electronic states, 2 runs (2 to 4 atoms): 60 to 191 s each on 8 vCPUs (AMD EPYC, Intel Xeon).", "HSE06-D3(BJ) single point in our DFT code, with a search for lower electronic states (115 atoms): 23 s on one H200.", "ωB97M-V single point in our DFT code, with a search for lower electronic states (115 atoms): 60 s on one H200.", "HSE06-D3(BJ) single point of a molecule in our DFT code, with a search for lower electronic states, 2 runs (5 to 11 atoms): 12 s each on one H100.", "ωB97M-V single point of a molecule in our DFT code, with a search for lower electronic states (11 atoms): 18 s on one H100.", "ωB97M-V single point of a molecule in our DFT code, with a search for lower electronic states (5 atoms): 16 s on one H200.", "HSE06-D3(BJ) single point in our DFT code, with a search for lower electronic states (115 atoms): 547 s on 16 vCPUs (AMD EPYC).", "ωB97M-V single point in our DFT code, with a search for lower electronic states (115 atoms): 2,744 s on 16 vCPUs (AMD EPYC)."]}